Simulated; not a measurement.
{"formula": "TiSnF6", "space_group": "P2/c", "property": "relaxed structure and formation energy", "method": {"name": "r²SCAN+rVV10", "program": "dft", "known_error": "On layered crystals in our tests, it missed measured formation enthalpies by 0.08 eV per atom and volumes by 1.9% on average; but in 131 F-rich crystals, r²SCAN+rVV10, mostly without a U, made every volume smaller than the measured one, by 6% on average. Its competing phases and elements may have used any of our builds. Put on one zero, their energies agreed within 0.13 meV per atom in nine of ten, but about one magnetic run in fifty ended in another state."}, "notes": ["The values with spin–orbit coupling rest on a further run, with no atom moved. All the others leave it out.", "The hull is built from a list of measured and predicted phases of these elements, in the same method. Most of those were relaxed by a learned potential and then loosely by DFT, which in a few left the potential's cell as it was.", "In our tests the cohesive energies of 22 transition metals missed by 0.4 eV per atom on average, and a compound carries its elements' errors in proportion.", "A label such as F1 counts that element's sites, in the structure's order.", "The gap of a halide in r²SCAN+rVV10 is typically 25 to 35% too narrow, by our tests."], "values": {"formation_energy_eV_per_atom": -3.21, "energy_above_hull_meV_per_atom": 31, "cohesive_energy_eV_per_atom": 4.92, "band_gap_eV": 3.26, "gap_is_direct": true, "least_direct_gap_eV": 3.26, "density_g_per_cm3": 3.79, "volume_Å3_per_atom": 15.36, "magnetic_order": "none", "formation_energy_with_spin_orbit_eV_per_atom": -3.205, "band_gap_with_spin_orbit_eV": 3.25, "least_direct_gap_with_spin_orbit_eV": 3.25, "dimensions_of_bonding": 2, "is_polar": false, "nearest_neighbours_Å": {"Ti–F": 1.8, "Sn–F": 2.16}, "neighbours": {"Ti": "6 F (2 at 1.80, 2 at 1.90 and 2 at 1.92 Å) [TiF₆ octahedron, angles 85 to 93°]", "Sn": "4 F (2 at 2.16 and 2 at 2.26 Å) [SnF₄, all to one side, with angles of 75, 77, 81 and 143°]", "F1": "1 Ti at 1.80 Å", "F2": "1 Ti at 1.90 Å and 1 Sn at 2.26 Å (Ti–F–Sn 150°)", "F3": "1 Ti at 1.92 Å and 1 Sn at 2.16 Å (Ti–F–Sn 130°)"}, "shortest_distances_of_other_pairs_Å": {"Ti–Sn": 3.69}, "lowest_mixture_of_other_formulas": [{"formula": "TiF4", "space_group": "P-42_1m", "share_of_atoms": 0.521, "formation_energy_eV_per_atom": -3.656, "structure_is_from": "our own calculations"}, {"formula": "TiSn6F16", "space_group": "C2/c", "share_of_atoms": 0.479, "formation_energy_eV_per_atom": -2.731, "structure_is_from": "the Materials Project"}], "energy_above_that_mixture_meV_per_atom": 3}, "structure": {"cell": {"a": 6.61, "b": 5.422, "c": 9.391, "beta": 133.08}, "sites": [["Ti", "2e", 0, 0.0433, 0.25], ["Sn", "2f", 0.5, 0.3472, 0.25], ["F", "4g", 0.1638, 0.2719, 0.4401], ["F", "4g", 0.1715, 0.2149, 0.938], ["F", "4g", 0.3102, 0.0434, 0.2719]], "relaxed_in": "r²SCAN+rVV10", "before_relaxation": {"source": "a guess, made by putting other elements into another crystal's structure, and relaxing or resizing it with learned potentials", "space_group": "P2/c", "cell": {"a": 6.655, "b": 5.335, "c": 8.794, "beta": 130.78}, "sites": [["Ti", "2e", 0, 0.0422, 0.25], ["Sn", "2f", 0.5, 0.3651, 0.25], ["F", "4g", 0.136, 0.2686, 0.4472], ["F", "4g", 0.1943, 0.2255, 0.9334], ["F", "4g", 0.3066, 0.059, 0.2712]]}}, "notes_on_the_results": {"notes": ["DFT reaches this structure both by itself and after a learned potential has taken the relaxation's first steps. No distortion of lower symmetry was looked for, except any that an order of spins or orbitals brings, so the crystal may be unstable against one.", "Through its 6 F, Ti shares corners with 4 Sn. Through its 4 F, Sn shares corners with 4 Ti.", "The strongest bonds, judged by their lengths, form layers, and the shortest contact between those is F–F at 2.78 Å.", "The formation energy is relative to ω-Ti (lower in r²SCAN+rVV10 than its usual form), grey Sn and F₂ molecules.", "The crystal lies 31 meV per atom above another structure of this formula, one from our own calculations in space group P-1. That structure has a formation energy of −3.241 eV per atom and 13.9 Å³ per atom, and is listed with 16 atoms in its primitive cell. On its own mesh of k-points, that structure's gap is 2.8 eV in r²SCAN+rVV10.", "No moments survive from a start with parallel spins.", "The band gap is direct, at the zone-boundary point k = (0, 0.5, 0). Here k is in the reciprocal axes of the conventional cell."]}, "run_times": {"relaxation_and_ground_state": ["The learned potential PET-MAD, first guess at the structure, which DFT may not use (16 atoms): 13 s on 4 vCPUs (AMD EPYC).", "r²SCAN+rVV10 single point, 2 runs (16 atoms): 8 s (32 k-points) and 25 s (36 k-points, spin-polarised) on 4 vCPUs (Intel Xeon).", "r²SCAN+rVV10 single point (16 atoms, 48 k-points, spin-polarised): 5 s on 16 vCPUs (AMD EPYC).", "r²SCAN+rVV10 relaxation, 4 runs (16 atoms): from 7 s (32 k-points, 4 steps) to 11 s (36 k-points, 9 steps) on 16 vCPUs (AMD EPYC), summing to 35 s.", "r²SCAN+rVV10 single point with band energies, 2 runs (16 atoms, 48 k-points): 6 s (bands at 96 k-points) and 6 s (bands at 22 k-points) on 16 vCPUs (AMD EPYC).", "r²SCAN+rVV10+SOC single point with band energies (16 atoms, 32 k-points, bands at 12 k-points): 8 s on 16 vCPUs (AMD EPYC).", "Together these used 19 vCPU-minutes."]}}